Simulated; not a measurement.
{"formula": "TiRu3O8", "space_group": "Immm", "property": "vacancy", "of": {"defect": "O vacancy", "site": ["O", "4g", 0, 0.3082, 0], "charge": 0}, "method": {"name": "r²SCAN supercell, relaxed in a fixed cell", "program": "dft", "known_error": "In 25 pure metals the vacancy's energy was 0.3 eV from the measured one on average and up to 1.1 eV off, and O's in twelve oxides 0.8 eV and up to 1.9; no alloy or metallic compound was checked, and of magnetic compounds only two oxides, whose O vacancies were 0.3 and 0.9 eV too high."}, "notes": ["Those differ slightly, which adds to the error of any difference between the runs, and can by itself fail a check.", "It is in an antiferromagnetic supercell of 96 atoms that repeats every 11.0 Å.", "In the compound the chemical potential of O is at most its element's, and wherever it is lower, the vacancy costs less by as much.", "An element's sites are numbered in the order in which the structure lists them.", "The remaining notes are on the crystal's structure and ground state.", "Without a U, r²SCAN can turn an insulating oxide or halide with moments into a metal.", "r²SCAN can give a metal moments that are too large, or that the real one lacks, and can choose the wrong order."], "caution": "The crystal's structure or ground state is in some doubt; see the notes after the results.", "structure": {"cell": {"a": 5.901, "b": 6.562, "c": 6.548}, "sites": [["Ti", "2a", 0, 0, 0], ["Ru", "2b", 0, 0.5, 0.5], ["Ru", "4f", 0.2579, 0.5, 0], ["O", "4g", 0, 0.3082, 0], ["O", "4h", 0, 0.2101, 0.5], ["O", "8m", 0.2402, 0, 0.2002]], "relaxed_in": "r²SCAN", "starting_structure": "an ordered model of a disordered alloy, made by putting other elements into a structure from the Materials Project or the Crystallography Open Database and relaxing it with the learned potential PET-OMat"}, "values": {"formation_energy_with_its_atom_put_in_its_element_eV": 3.39, "the_same_with_no_atom_moved_eV": 4.09, "element_as": "O₂ molecules", "change_of_net_moment_muB": 0.3}, "ground_state": {"method": "r²SCAN", "program": "dft", "energy_above_hull_meV_per_atom": 43, "magnetic_order": "antiferromagnetic", "kind_of_order_is_decided_in_this_method": false}, "notes_on_the_results": {"notes": ["Of the sites that DFT relaxed, the cheapest is O1.", "Relaxing moves the nearest atoms: 2 Ru by 0.12 Å inwards on average; 1 Ti by 0.28 Å outwards.", "A learned potential (PET-OMat) gave DFT its first guesses. It finds the crystal itself ready to distort, which may be its own error, so it didn't look for other minima, and one may be lower. Also relaxed: O3, 0.60 eV higher (its largest move is Ti's 0.24 Å); O2, 0.61 eV higher (its largest move is Ru's 0.15 Å). That comparison is only on the relaxation's coarser k-points.", "The remaining notes are on the crystal's structure and ground state.", "The magnetic order is undecided, since the lowest states are too close to rank with confidence.", "The ground state leaves out spin–orbit coupling, which is strong on Ru, and can change or remove the moments, and with them the order and any gap."]}, "run_times": {"this_property": ["The learned potential PET-OMat, relaxations of a supercell with a vacancy (95 atoms, 3 defect positions): 95 s on 16 vCPUs (AMD EPYC).", "r²SCAN relaxation in a fixed cell, 4 runs (16 k-points, spin-polarised): from 1.9 min (96 atoms, 5 steps) to 4.3 min (95 atoms, 8 steps) on 16 vCPUs (AMD EPYC), summing to 13 min.", "r²SCAN single point, 4 runs (spin-polarised): from 34 s (24 atoms, 768 k-points) to 2.1 min (95 atoms, 16 k-points) on 16 vCPUs (AMD EPYC), summing to 6.1 min.", "r²SCAN single point (24 atoms, 64 k-points, spin-polarised): 20 s on 4 vCPUs (AMD EPYC).", "r²SCAN single point (95 atoms, 192 k-points, spin-polarised): 96 min on 16 vCPUs (AMD EPYC).", "Together these used 31 vCPU-hours.", "Its runs, timed or not, include those on the perfect crystal, but not any shared ones behind its element's energy."]}}